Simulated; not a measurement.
{"series": "CC(O)CC(CF3)O*, on the clean faces of conductors", "what_changes": "the face", "about": "These values are gathered from the members' own records, and the series may have further members that aren't given here. A pair of members is compared in the methods that have both. The methods disagree on it if two put it in opposite orders, each by more than any stated margin, and it's otherwise too close to tell if one is within that margin. Signs are counted likewise. A percentage is null where the mean size is within the margin. Agreement between methods doesn't show that they're right.", "quantities": [{"quantity": "the energy of 5 CH4(g) + 2 H2O(g) + 3 HF(g) → CC(O)CC(CF3)O* + 13.5 H2(g), in eV", "methods_and_checks": ["Plane-wave PAW DFT. rev-vdW-DF2 made the structures and vibrations, from starts that learned potentials proposed, and r²SCAN+rVV10, optB88-vdW and RPBE are single points on those structures. optB88-vdW is close kin to rev-vdW-DF2, so their agreement shows little, and RPBE has no dispersion, so it binds large fragments too weakly. A star marks what is adsorbed. Each fragment is alone in its cell on a clean face, where a film that grows is crowded and rough. Energies are electronic, with no zero-point energy unless they say so. Against 9 binding energies of H, O and small molecules on Ru, Rh and Ir, derived from measurements, the mean absolute error was 0.33 eV (29% of the mean size) in rev-vdW-DF2, 0.49 (43%) in r²SCAN+rVV10, 0.33 (29%) in optB88-vdW and 0.29 (25%) in RPBE. In rev-vdW-DF2, all of them were too strong. RPBE's error is mostly that of NH₃ and two alkanes, which it binds too weakly or not at all. In rev-vdW-DF2, 7 differences between them of over 0.2 eV (0.61 on average) were 25% off, and 100% had the right sign. So rev-vdW-DF2 missed our pass mark (0.2 eV and 25%, with differences under 50% off and 85% right in sign). Trends between faces are barely tested. No measured case had a halogen, a precursor or a large ligand, or was on Mo or a compound."], "members": [{"member": "θ-CuAl₂(001)", "note": "It moves distant atoms of the slab by up to 0.53 Å, so its energy may include a change of the face itself.", "rev-vdW-DF2": 7.3, "r²SCAN+rVV10": 8.22, "optB88-vdW": 6.8, "RPBE": 9.48}, {"member": "θ-CuAl₂(101)", "rev-vdW-DF2": 7.9, "r²SCAN+rVV10": 8.65, "optB88-vdW": 7.55, "RPBE": 10.43}], "agreement": {"margin": 0.05, "all methods but RPBE": {"on_each_member's_sign": {"agree": 2, "disagree": 0}, "on_each_pair's_order": {"agree": 1, "disagree": 0}}, "all methods": {"on_each_member's_sign": {"agree": 2, "disagree": 0}, "on_each_pair's_order": {"agree": 1, "disagree": 0}}, "r²SCAN+rVV10 against rev-vdW-DF2": {"on_each_member's_sign": {"agree": 2, "disagree": 0}, "on_each_pair's_order": {"agree": 1, "disagree": 0}, "mean_difference": 0.835, "mean_absolute_difference_as_percent_of_the_mean_size": 11.0, "mean_absolute_difference_in_changes_between_members_as_percent_of_their_mean_size": 28.3}, "optB88-vdW against rev-vdW-DF2": {"on_each_member's_sign": {"agree": 2, "disagree": 0}, "on_each_pair's_order": {"agree": 1, "disagree": 0}, "mean_difference": -0.425, "mean_absolute_difference_as_percent_of_the_mean_size": 5.6, "mean_absolute_difference_in_changes_between_members_as_percent_of_their_mean_size": 25.0}, "RPBE against rev-vdW-DF2": {"on_each_member's_sign": {"agree": 2, "disagree": 0}, "on_each_pair's_order": {"agree": 1, "disagree": 0}, "mean_difference": 2.35, "mean_absolute_difference_as_percent_of_the_mean_size": 31.0, "mean_absolute_difference_in_changes_between_members_as_percent_of_their_mean_size": 58.3}}}]}